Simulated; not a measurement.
{"formula": "V4WCr5", "space_group": "P4/mmm", "property": "electric field gradients and quadrupole couplings", "method": {"name": "r²SCAN", "program": "dft", "known_error": "In our tests on 74 crystals, none a known magnet or with a U, 83 quadrupole couplings lay typically 10% from the measured ones, but small ones can be far off, and in four salts with nearly degenerate d orbitals Fe's Mössbauer splittings were mostly 1.6 to 3 times too large."}, "notes": ["The gradients are for atoms at rest. Vzz is the tensor's principal value of largest size. A coupling is the size of eQVzz/h, for the isotope's tabulated quadrupole moment Q (Stone, IAEA, INDC(NDS)-0833, 2021). A site's number counts its element's sites in the structure's order.", "Spin–orbit coupling is left out, which can move the gradients at and beside W. In our tests it moved some heavy elements' by next to nothing, and Bi's in Bi₂Se₃ by over half.", "We haven't compared a gradient at W with measurement, so the known error doesn't cover it.", "The gradients are those of the magnetic state, whose order, uneven filling of the orbitals or slight distortion can give a site a gradient or an asymmetry that the structure's symmetry forbids. Where it makes a site's atoms differ, the largest is given. An NQR line leaves out the hyperfine field of that order, which would split it.", "The remaining notes are on the crystal's structure and ground state.", "r²SCAN puts the magnetic metals Cr, Fe and Co too low in energy beside many of their compounds, so one that has been made can seem unstable, most of all where that element is among its competing phases.", "r²SCAN can give a metal moments that are too large, or that the real one lacks, and can choose the wrong order."], "caution": "Some of these results are doubtful; see the notes after them.", "structure": {"cell": {"a": 2.954, "c": 14.75}, "sites": [["V", "2g", 0, 0, 0.2015], ["V", "2g", 0, 0, 0.4012], ["W", "1a", 0, 0, 0], ["Cr", "1d", 0.5, 0.5, 0.5], ["Cr", "2h", 0.5, 0.5, 0.1034], ["Cr", "2h", 0.5, 0.5, 0.3008]], "relaxed_in": "r²SCAN", "starting_structure": "a calculated one from the Alexandria database"}, "values": {"sites": {"V1": {"Vzz_1e21_V_per_m2": -0.06, "asymmetry": 0.0, "Vzz_axis": "along c", "isotope": "51V", "quadrupole_coupling_size_MHz": 0.076, "highest_NQR_line_MHz": 0.016}, "V2": {"Vzz_1e21_V_per_m2": 0.02}, "W": {"Vzz_1e21_V_per_m2": 1.26, "asymmetry": 0.0}, "Cr1": {"Vzz_1e21_V_per_m2": 0.17, "asymmetry": 0.0, "isotope": "53Cr", "quadrupole_coupling_size_MHz": 0.63, "highest_NQR_line_MHz": 0.315}, "Cr2": {"Vzz_1e21_V_per_m2": 0.13, "asymmetry": 0.0, "isotope": "53Cr", "quadrupole_coupling_size_MHz": 0.454, "highest_NQR_line_MHz": 0.227}, "Cr3": {"Vzz_1e21_V_per_m2": -0.21, "asymmetry": 0.0, "isotope": "53Cr", "quadrupole_coupling_size_MHz": 0.746, "highest_NQR_line_MHz": 0.373}}}, "ground_state": {"method": "r²SCAN", "program": "dft", "energy_above_hull_meV_per_atom": 63, "magnetic_order": "antiferromagnetic", "kind_of_order_is_decided_in_this_method": false}, "notes_on_the_results": {"notes": ["At V1, a coarser mesh of k-points changes the gradient by 43%.", "At V2, a coarser mesh of k-points changes the gradient by 84%.", "By Löwdin's projections, V1's d orbitals hold 3.92 electrons, and dxy + dx²−y² − (dxz + dyz)/2 − dz² is −0.01, with z along the axis of Vzz; V2's d orbitals hold 3.93 electrons, and dxy + dx²−y² − (dxz + dyz)/2 − dz² is +0.02, with z along the axis of Vzz. These counts move charge from anions to cations, so they compare only between sites with like neighbours, and to about 0.03 electron. A positive imbalance makes Vzz more positive, but uneven p orbitals, which aren't counted, often outweigh it.", "At W, Cr1, Cr2 and Cr3, a coarser mesh of k-points may change the gradient by up to a quarter, or by 0.04 × 10²¹ V/m² where it is small.", "At V2 the asymmetry comes out as 0.00, with Vzz along c, and 51V's coupling and highest NQR line as 0.025 and 0.005 MHz. Only Vzz is given as a value, and it shows only that the gradient is near zero, since in a metal so small a one may be mostly the k-mesh's noise.", "The remaining notes are on the crystal's structure and ground state.", "The magnetic order is undecided, since the lowest states are too close to rank with confidence."]}, "run_times": {"this_property": ["r²SCAN single point with electric field gradients, 2 runs (20 atoms, spin-polarised): 61 s (338 k-points) and 70 s (900 k-points) on 16 vCPUs (AMD EPYC).", "r²SCAN single point (20 atoms, 338 k-points, spin-polarised): 73 s on 16 vCPUs (AMD EPYC).", "Together these used 54 vCPU-minutes."]}}